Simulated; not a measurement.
{"formula": "RuSi", "space_group": "P2_13", "property": "a dopant's or impurity's charge states, levels and formation energy", "of": {"defect": "interstitial Cl"}, "series": ["Guests between the atoms in RuSi (P2_13)", "Cl between the atoms in different crystals"], "results": {"r²SCAN": {"method": {"name": "r²SCAN supercell at one k-point, searched from several starting structures in PBEsol, corrected for its size, and set against HSE06's band edges, with the energies of the states that are stable or nearly so from a larger supercell of 160 atoms at four k-points", "program": "VASP 6.6.1 for the supercells and the alignment of the band edges, and our DFT code for the host's permittivities, gap in HSE06 and competing phases, with our own scripts for the search, the relaxations and the size correction", "known_error": "As it's run here, against 10 measured levels of interstitials (all in Si or Ge), this method was 0.08 eV off on average, or 7% of the gap (18% at worst), where guessing mid-gap is 27% off. Any that it didn't find in the gap (2) count as at its edge. That passed our mark. For impurities of all sorts it missed our pass mark in Ge, since it lacked over a fifth of the levels and it often mistook the change from one guest to another: 29 levels were 24% of the gap off on average, and mostly too high. The tests of the method as it's run here weren't blind: the calculation, and our rules for which values count, were refined after results on those cases had been seen, though nothing was fitted to them. Formation energies were checked only for 8 interstitial 3d metals in Si, and were 0.43 eV (16%) from measured ones on average, and mostly too low.", "formation_energies": "They are VASP's, all lowered by 0.18 eV, which is our DFT code's difference from it on single points at a charge of +1, each with its own elements. That is because VASP's PAW files here are lighter."}, "values": {"host_band_gap_in_HSE06_eV": 0.74, "stable_charges": [1, 0], "transition_levels": [{"charges": "+1/0", "rests_on": "a hydrogen-like model with r²SCAN's band mass", "above_valence_band_eV": 0.73, "below_conduction_band_eV": 0.01, "kind": "shallow donor"}], "formation_energy_with_fermi_level_at_valence_band_top_eV": {"+1": 8.33, "0": 9.06}, "formation_energy_with_fermi_level_in_mid_gap_eV": 8.7, "growth_for_these_energies": {"favours_the_defect": "most", "chemical_potentials_from_elements_at_0_K_eV": {"Cl": -1.47}, "in_equilibrium_with": ["elemental Ru", "solid SiCl₄ from the Materials Project"]}}, "bader_charges": {"method": "Bader's partition of r²SCAN's density in our DFT code, on VASP's structures and spins, in units of e. They are usually much smaller than formal charges.", "by_the_cell's_charge": {"+1": {"guest": -0.89, "nearest_neighbours": [{"element": "Ru", "count": 2, "mean_charge": -0.67, "in_the_perfect_crystal": -0.77}, {"element": "Si", "count": 2, "mean_charge": 0.91, "in_the_perfect_crystal": 0.77}]}}}, "second_code": {"method": "Our DFT code repeated the stable states in r²SCAN as single points on VASP's structures and spins, with its own PAW files and its own energies of the elements. It then searched each for a lower electronic state, with the spin free and the atoms held. The structures, the band edges, any change in a larger supercell and any hydrogen-like estimate are taken from the first calculation, so those aren't checked.", "formation_energy_from_the_elements_in_mid_gap": {"VASP_eV": 7.41, "dft_eV": 7.23, "difference_as_percent": -2.4}, "search_by_charge": {"+1": "It found no state more than 0.05 eV lower."}}}, "HSE06": {"method": {"name": "HSE06 supercell at one k-point, with the atoms relaxed from where r²SCAN left them after a search in PBEsol, and corrected for its size, with r²SCAN's changes of energy in a larger supercell of 160 atoms at four k-points", "program": "Our DFT code, after the semilocal runs in VASP 6.6.1, with our own scripts for the search, the relaxations and the size correction", "known_error": "As it's run here, against 9 measured levels of interstitials (all in Si or Ge), this method was 0.13 eV off on average, or 12% of the gap (28% at worst), where guessing mid-gap is 26% off. Any that it didn't find in the gap (2) count as at its edge. That missed our pass mark, since it lacked over a fifth of the levels. It gave no value for 1 more. For impurities of all sorts it missed our pass mark in Ge, since it lacked over a fifth of the levels and it often mistook the change from one guest to another: 30 levels were 24% of the gap off on average, and mostly too high. The tests of the method as it's run here weren't blind: the calculation, and our rules for which values count, were refined after results on those cases had been seen, though nothing was fitted to them."}, "values": {"host_band_gap_eV": 0.74, "stable_charges": [1, 0], "transition_levels": [{"charges": "+1/0", "above_valence_band_eV": 0.36, "below_conduction_band_eV": 0.38, "doubt": "One of its states may have a widely spread carrier, so it is less sure"}]}}, "DD-RSH-CAM": {"method": {"name": "DD-RSH-CAM supercell at one k-point, with the atoms relaxed from where r²SCAN left them after a search in PBEsol, and corrected for its size, with r²SCAN's changes of energy in a larger supercell of 160 atoms at four k-points", "program": "Our DFT code, after the semilocal runs in VASP 6.6.1, with our own scripts for the search, the relaxations and the size correction", "known_error": "As it's run here, against 9 measured levels of interstitials (all in Si or Ge), this method was 0.23 eV off on average, or 20% of the gap (54% at worst), and mostly too high, where guessing mid-gap is 26% off. Any that it didn't find in the gap (2) count as at its edge. That missed our pass mark, since it lacked over a fifth of the levels. It gave no value for 1 more. For impurities of all sorts it missed our pass mark in Ge, since it lacked over a fifth of the levels and it often mistook the change from one guest to another: 30 levels were 23% of the gap off on average, and mostly too high. The tests of the method as it's run here weren't blind: the calculation, and our rules for which values count, were refined after results on those cases had been seen, though nothing was fitted to them."}, "values": {"host_band_gap_eV": 0.47, "stable_charges": [1, 0], "transition_levels": [{"charges": "+1/0", "above_valence_band_eV": 0.19, "below_conduction_band_eV": 0.28, "doubt": "One of its states may have a widely spread carrier, so it is less sure"}]}}}, "agreement": "The functionals r²SCAN, HSE06 and DD-RSH-CAM agree that this defect can turn positive (a donor level), and that it is stable at a charge of +1 and 0. A level counts here however deep it is, and needn't dope the crystal. The one level that can be compared is (+1/0): r²SCAN, HSE06 and DD-RSH-CAM put it 99%, 49% and 40% of the way up their gaps, and differ by 59% of the gap. In r²SCAN it is taken as shallow, with a hydrogen-like model's depth. These results aren't independent: the hybrids start from r²SCAN's structures and spins, or from each other's, and try no other charge, and r²SCAN takes HSE06's band edges.", "formation_energy_from_the_elements_in_mid_gap": {"about": "The guest comes from its element at 0 K, and any atom that it replaces returns to its own, so no compound limits their chemical potentials. The Fermi level is in the middle of HSE06's gap, and each method has its own lowest charge there. The elements have r²SCAN's structures and magnetic orders in each method, but for weak moments and moves worth under 0.05 eV, and any change that r²SCAN found in a larger supercell is added in each. Unless it's noted otherwise, the r²SCAN and rev-vdW-DF2 values are VASP's, shifted by our DFT code's difference from it on single points in r²SCAN. The HSE06 value comes from the same code and supercells as its levels, with no dispersion forces. The rev-vdW-DF2 value comes from single points in VASP on r²SCAN's structures and spins, at each charge within 0.5 eV of the lowest in r²SCAN. HSE06's and rev-vdW-DF2's formation energies haven't been checked against measurements. The charge in mid-gap is +1 in r²SCAN, 0 in HSE06, +1 in rev-vdW-DF2.", "r²SCAN": {"program": "VASP, shifted towards our DFT code", "charge": 1, "energy_eV": 7.23}, "HSE06": {"program": "our DFT code", "charge": 0, "energy_eV": 7.54, "by_charge_with_fermi_level_at_valence_band_top_eV": {"+1": 7.19, "0": 7.54}}, "rev-vdW-DF2": {"program": "VASP, shifted towards our DFT code", "charge": 1, "energy_eV": 6.89}, "agreement": {"on_the_sign": "they agree", "spread_eV": 0.65, "spread_as_percent_of_the_mean_size": 9}}, "explaining_quantities": {"about": "These are for the first supercell, and the charges that came out stable, except those whose energy is only an estimate. Each functional relaxes from the last one's structure, and stops once it's predicted to gain under 8 meV more (16 in r²SCAN, after its first step), so distances may be a few hundredths of an Å off its own minimum, or still the last one's. One k-point can split bonds that should be equal, by as much as 6% for a soft centre in a narrow gap, and so a splitting of that size doesn't show a real distortion. A guest's move off its site may be false too. Orbitals are Kohn–Sham ones at the supercell's one k-point, which misses the band edges, and count from that functional's own valence-band top with no correction for the cell's charge, so they aren't transition levels. The nearest atoms needn't all be bonded.", "host_band_edges_on_r²SCAN's_structure_with_the_mean_potentials_aligned": {"r²SCAN": {"valence_band_top_eV": 0.0, "conduction_band_bottom_eV": 0.29}, "HSE06": {"valence_band_top_eV": -0.31, "conduction_band_bottom_eV": 0.43}}, "host_static_permittivity_in_r²SCAN_principal_values": [49.6, 49.6, 49.6], "r²SCAN": {"moments_and_shares": "within VASP's atomic spheres", "by_charge": {"+1": {"nearest_atoms_Å": {"Si": [2.08, 2.34], "Ru": [2.14, 2.16]}, "largest_move_of_a_host_atom_Å": 1.09, "the_cell's_moment_μB": 0, "highest_filled_orbital": {"eV": -0.09, "percent_on_the_guest": 1}, "lowest_empty_orbital": {"eV": 0.22, "percent_on_the_guest": 0}}}}, "HSE06": {"moments_and_shares": "Hirshfeld's and Voronoi's, in our DFT code", "by_charge": {"+1": {"nearest_atoms_Å": {"Si": [2.08, 2.33], "Ru": [2.12, 2.13]}, "largest_move_of_a_host_atom_Å": 1.04, "the_cell's_moment_μB": 0, "highest_filled_orbital": {"eV": -0.16, "percent_on_the_guest": 1}, "lowest_empty_orbital": {"eV": 0.67, "percent_on_the_guest": 0}}, "0": {"nearest_atoms_Å": {"Si": [2.08, 2.34], "Ru": [2.13, 2.13]}, "largest_move_of_a_host_atom_Å": 1.05, "the_cell's_moment_μB": 1, "moment_on_the_guest_μB": 0.0, "highest_filled_orbital": {"eV": 0.03, "percent_on_the_guest": 1}, "lowest_empty_orbital": {"eV": 0.69, "percent_on_the_guest": 0}}}}, "DD-RSH-CAM": {"moments_and_shares": "Hirshfeld's and Voronoi's, in our DFT code", "by_charge": {"+1": {"nearest_atoms_Å": {"Si": [2.09, 2.34], "Ru": [2.12, 2.14]}, "largest_move_of_a_host_atom_Å": 1.07, "the_cell's_moment_μB": 0, "highest_filled_orbital": {"eV": -0.13, "percent_on_the_guest": 1}, "lowest_empty_orbital": {"eV": 0.39, "percent_on_the_guest": 0}}, "0": {"nearest_atoms_Å": {"Si": [2.09, 2.34], "Ru": [2.13, 2.14]}, "largest_move_of_a_host_atom_Å": 1.06, "the_cell's_moment_μB": 1, "moment_on_the_guest_μB": 0.0, "highest_filled_orbital": {"eV": 0.0, "percent_on_the_guest": 1}, "lowest_empty_orbital": {"eV": 0.41, "percent_on_the_guest": 0}}}}}, "structure": {"host": {"relaxed_in": "r²SCAN", "relaxed_by": "our DFT code", "cell": {"a": 4.705}, "sites": [["Ru", "4a", 0.1206, 0.1206, 0.1206], ["Si", "4a", 0.4124, 0.4124, 0.4124]], "starting_structure": "a calculated one from the Materials Project"}, "defect_in_r²SCAN": {"supercell_vectors_Å": [[0.0, -4.705, -9.41], [-9.41, 0.0, 4.705], [-4.705, 9.41, 0.0]], "the_16_nearest_atoms_from_the_guest_by_charge_Å": {"+1": [["Si", 1.53, -1.23, -0.7], ["Ru", 0.85, 1.84, 0.68], ["Ru", -2.01, 0.38, -0.71], ["Si", -0.78, 0.41, 2.16], ["Ru", 1.85, -0.72, 1.81], ["Si", -1.66, -2.14, 0.45], ["Ru", -0.69, -2.02, -1.86], ["Si", -0.83, 0.24, -2.83], ["Si", -1.62, 2.58, 0.42], ["Si", 1.63, 1.87, -1.9], ["Ru", 3.04, 0.5, -0.58], ["Ru", 0.63, -3.08, 0.55], ["Ru", -0.61, 2.78, -1.75], ["Ru", 1.72, -0.72, -2.94], ["Ru", -0.61, -1.86, 2.9], ["Ru", -2.97, -0.64, 1.85]]}}}, "notes": {"on all the methods": ["Charges from +1 to −1 were calculated, in a supercell of 72 atoms whose images lie 10.5 Å apart. There, at one mean-value k-point, away from Γ, VASP relaxed 29 defect structures with PBEsol, and then, with r²SCAN, the best at each charge that the defect held. A relaxation stops, often at its first step in the second functional, once it is predicted to gain under 4 meV more in the first or 8 meV in the second (16 after its first step), and that gain is counted. One that runs out of steps may have up to 50 meV left. The size correction (after Kumagai and Oba) uses a static permittivity of 50. Across a direct gap of only 0.43 eV that permittivity may be too large, and so the correction too small. Of the structures in PBEsol, 12 began from random places, at a charge of +1. Where PBEsol left other forms near the best there, the lowest few were relaxed in r²SCAN too. Last, two in PBEsol began from the best structure of a nearby charge. That stage found no clearly lower state that is counted.", "Only its likeliest places and some random ones were calculated, so a lower one may have been missed.", "A guest that takes a host atom's site, and leaves that atom between the others, can count as this defect too, but the search often misses such forms. The values aren't compared with those of the two as separate defects, which may cost less.", "Only the nearest neighbours are listed, so longer bonds may be left out.", "Every value leaves out spin–orbit coupling, which in r²SCAN narrows the host's gap by 0.07 eV (25%).", "The host was relaxed with its symmetry kept. On a coarser k-mesh that both codes took, VASP's gap with the supercell's PAW files differs from our DFT code's in HSE06 by −0.002 eV (−0.3%), and in DD-RSH-CAM by −0.002 eV (−0.4%).", "DD-RSH-CAM's share of exact exchange comes from the electronic permittivity in r²SCAN, and wasn't made self-consistent. Fitted to the screening in the random-phase approximation on r²SCAN's bands, its inverse range is 1.54 Å⁻¹.", "The search can still miss a lower structure. In 91 settled defects of a random sample, twelve further random starting structures at each charge that they held lowered the least energy at some Fermi level by over 0.1 eV in 11, in r²SCAN's first supercell. The median of those falls was 0.4 eV (17% of the gap), and the largest 1.9 eV. Counting unstable charges too, 27 of 424 states fell by over 0.1 eV. This record's values include no such further random structures.", "To scale any error here, 0.1 eV is 13% of this crystal's gap in HSE06. The tests and other runs of ours that the methods' notes cite mostly used earlier builds of the programs."], "on r²SCAN": ["Aligned by the mean electrostatic potential, HSE06's valence-band top lies 0.31 eV below r²SCAN's, and its conduction-band bottom 0.14 eV above r²SCAN's, whose gap is 0.29 eV with the supercell's settings. Unless it is said below, a deep level stays put while those edges move, so its depth changes by that edge's shift.", "With r²SCAN, VASP also relaxed the states that are stable or nearly so in a larger supercell, of 160 atoms whose images lie 14.1 Å apart, and corrected them likewise. That changed their energies by +0.01 eV at +1. In that cell they and the perfect crystal were last relaxed with four k-points in place of one, which by itself changed their energies by up to 0.02 eV. The results include those changes, while the structures are the first cell's. Any other charge takes the change of the nearest one that was repeated. Counting from the valence-band top, the first cell alone gave (+1/0) shallow, about 0.011 eV from the conduction-band bottom by a hydrogen-like model.", "The level (+1/0) is shallow: no deeper state of its electron was found by a search that began in PBEsol, and a hydrogen-like model with a calculated band mass of 2 free-electron masses binds it by roughly 0.011 eV.", "At a charge of +1, it has 2 Si at 2.08 to 2.34 Å and 2 Ru at 2.15 Å, and one Si atom has moved 1.1 Å away from it.", "From its element at 0 K, whatever else that would form, it costs 1.47 eV less.", "With the Fermi level at the valence-band top, the formation energy is 11.51 eV at a charge of −1. By these runs that charge is never stable, and in a larger cell the defect may not keep it.", "Cl₂ is taken as no richer than at 1000 K and 1 bar, and all else is at 0 K.", "The chemical potentials rest on energies at 0 K in r²SCAN, by our DFT code, of the elements, the host and any competing phases, each relaxed within its symmetry and searched for lower magnetic states in small cells. Those phases were picked from lists of known and predicted crystals by earlier calculations and learned potentials' estimates, so one may have been missed. Unmeasured cells that seem to be only the host with a little of the guest weren't counted.", "The potentials depend on a compound that is made of molecules, and is counted as a solid at 0 K. If it's a gas in a real growth, the defect's cost could differ by an eV or more."], "on HSE06": ["Our DFT code then relaxed the perfect cell and four of the defect's structures in HSE06, on the same lattice. The perfect cell's atoms moved by up to 0.02 Å, which gained 0.09 eV, and the defect's structures were given the same moves beforehand. The valence-band top and the gap of 0.74 eV are HSE06's by our DFT code for the crystal's own cell, whose atoms were relaxed likewise, but on a k-mesh and with its symmetry kept. That hardly changed the gap.", "A carrier that is widely spread in r²SCAN isn't shown to be localised in the hybrid. Such an electron's level is less sure.", "At each structure's end our DFT code searched for a lower electronic state, with the net spin free. The atoms were held in that search, so it can miss a state that is lower only once they have moved. For the states that count it found none more than 0.03 eV lower.", "With r²SCAN, VASP also relaxed the states that are stable or nearly so in a larger supercell, of 160 atoms whose images lie 14.1 Å apart, and corrected them likewise. That changed their energies by +0.01 eV at +1. In that cell they and the perfect crystal were last relaxed with four k-points in place of one, which by itself changed their energies by up to 0.02 eV. HSE06 wasn't run in that cell, and its energies at those charges are given the same changes. Any other charge takes the change of the nearest one that was repeated.", "As the Fermi level rises through the gap, the defect's charge goes from +1 to 0. (+1/0) lies 0.36 eV above the valence-band top and 0.38 eV below the conduction-band bottom. No negative state was found to be stable in the gap.", "Counting from the valence-band top, the study from r²SCAN's energies, in the same gap, has (+1/0) shallow, about 0.011 eV from the conduction-band bottom by a hydrogen-like model.", "At a charge of 0, with one unpaired electron and 59% of the atoms' spin on three Ru, it has 2 Si at 2.08 to 2.34 Å and 2 Ru at 2.13 Å, and one Si atom has moved 1.0 Å away from it. At a charge of +1, it has 2 Si at 2.08 to 2.33 Å and 2 Ru at 2.13 Å, and one Si atom has moved 1.0 Å away from it.", "The defect's own relaxation in HSE06 gained 0.06 eV at +1, 0.11 eV at 0 and 0.09 eV at −1."], "on DD-RSH-CAM": ["Our DFT code then relaxed the perfect cell and four of the defect's structures in DD-RSH-CAM, on the same lattice. The perfect cell's atoms moved by up to 0.01 Å, which gained 0.03 eV, and the defect's structures were given the same moves beforehand. The valence-band top and the gap of 0.47 eV are DD-RSH-CAM's by our DFT code for the crystal's own cell, whose atoms were relaxed likewise, but on a k-mesh and with its symmetry kept. That hardly changed the gap. DD-RSH-CAM's share of exact exchange falls from 100% at short range to 3% at long range, which is the inverse of the crystal's electronic permittivity, and is half way between at 0.3 Å. Where a band edge is made of d levels whose shell isn't full, DD-RSH-CAM's gap can be far too wide: by 1 to 3 eV in the monoxides from MnO to NiO (Liu et al., 2020, J. Phys.: Condens. Matter 32, 015502). In our tests it is 0.7 eV too wide in TiO₂, whose shell is empty, and in LiCoO₂, whose cobalt has no moment, it is 6.5 eV where HSE06 gives 4.2.", "A carrier that is widely spread in r²SCAN isn't shown to be localised in the hybrid. Such an electron's level is less sure.", "At each structure's end our DFT code searched for a lower electronic state, with the net spin free. The atoms were held in that search, so it can miss a state that is lower only once they have moved. For the states that count it found none more than 0.03 eV lower.", "With r²SCAN, VASP also relaxed the states that are stable or nearly so in a larger supercell, of 160 atoms whose images lie 14.1 Å apart, and corrected them likewise. That changed their energies by +0.01 eV at +1. In that cell they and the perfect crystal were last relaxed with four k-points in place of one, which by itself changed their energies by up to 0.02 eV. DD-RSH-CAM wasn't run in that cell, and its energies at those charges are given the same changes. Any other charge takes the change of the nearest one that was repeated.", "As the Fermi level rises through the gap, the defect's charge goes from +1 to 0. (+1/0) lies 0.19 eV above the valence-band top and 0.28 eV below the conduction-band bottom. No negative state was found to be stable in the gap.", "Counting from the valence-band top, the study from r²SCAN's energies, in HSE06's gap of 0.7 eV, has (+1/0) shallow, about 0.011 eV from the conduction-band bottom by a hydrogen-like model.", "At a charge of 0, with one unpaired electron and 62% of the atoms' spin on four Ru, it has 2 Si at 2.09 to 2.34 Å and 2 Ru at 2.13 Å, and one Si atom has moved 1.1 Å away from it. At a charge of +1, it has 2 Si at 2.09 to 2.34 Å and 2 Ru at 2.13 Å, and one Si atom has moved 1.1 Å away from it.", "The defect's own relaxation in DD-RSH-CAM gained 0.03 eV at +1, 0.07 eV at 0 and 0.04 eV at −1."]}, "run_times": ["HSE06 single point, with a search for lower states, in our DFT code (72 atoms): 529 s on 8 vCPUs (Intel Xeon).", "HSE06 relaxation, with a search for lower states, in our DFT code, 5 runs (72 to 73 atoms): 286 to 1,880 s each on 8 vCPUs (AMD EPYC, Intel Xeon).", "HSE06 band edges of the host in our DFT code, 2 runs (8 atoms): 11 to 20 s each on 16 vCPUs (AMD EPYC).", "HSE06 relaxation of the host's own cell in our DFT code (8 atoms): 15 s on 8 vCPUs (AMD EPYC).", "DD-RSH-CAM single point, with a search for lower states, in our DFT code (72 atoms): 750 s on 8 vCPUs (Intel Xeon).", "DD-RSH-CAM relaxation, with a search for lower states, in our DFT code, 5 runs (72 to 73 atoms): 278 to 1,291 s each on 8 vCPUs (AMD EPYC, Intel Xeon).", "DD-RSH-CAM band edges of the host in our DFT code, 2 runs (8 atoms): 14 to 92 s each on 16 vCPUs (AMD EPYC, Intel Xeon).", "DD-RSH-CAM relaxation of the host's own cell in our DFT code (8 atoms): 20 s on 8 vCPUs (AMD EPYC).", "HSE06 single point of a reference in our DFT code (2 atoms): 5 s on 8 vCPUs (AMD EPYC).", "r²SCAN single point, with a search for lower states, in our DFT code, 2 runs (72 to 73 atoms): 168 to 452 s each on 8 vCPUs (Intel Xeon).", "r²SCAN single point of a reference in our DFT code (2 atoms): 7 s on 8 vCPUs (Intel Xeon)."]}